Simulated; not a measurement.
{"formula": "YPt", "space_group": "Pnma", "property": "surface energy and work function", "of": {"face": "(2 1 0)", "termination": "Pt, with Y at 0.14 Å beneath it as cut"}, "method": {"name": "r²SCAN on a slab", "program": "dft", "known_error": "In our r²SCAN tests, work functions were 0.2 eV too low on average and up to 0.7 (37 faces of 16 crystals), and five elements' mean surface energies within 21% of measurement; compounds' are untested."}, "notes": ["The surface stress is rough: in our test on one face of a metal, it went from 0.8 to 1.9 N/m with the mesh and the thickness.", "The cut breaks 18.9 Y–Pt (2.97 to 3.03 Å), 6.3 Y–Y (3.70 Å) and 3.1 Pt–Pt (2.88 Å) bonds per nm², for the two new faces together.", "The slab is bare and stoichiometric. A learned potential (PET-OMat) chose its cut and starting positions, from which r²SCAN relaxed it. A reconstruction may have been missed, and no other thickness was tried.", "The values leave out spin–orbit coupling."], "structure": {"cell": {"a": 7.079, "b": 4.489, "c": 5.555}, "sites": [["Y", "4c", 0.1823, 0.25, 0.1405], ["Pt", "4c", 0.0433, 0.25, 0.6535]], "relaxed_in": "r²SCAN", "starting_structure": "a calculated one from the Materials Project", "slab": {"atoms": 32, "thickness_A": 11.1, "surface_cell": {"a": 5.55, "b": 11.43, "gamma": 90.0}}}, "values": {"surface_energy_J_per_m2": 1.15, "work_function_eV": 3.39, "tensile_surface_stress_averaged_over_directions_N_per_m": 1.1, "outer_atoms_move_out_from_slab_middle_A": {"Pt": -0.18}}, "ground_state": {"method": "r²SCAN", "program": "dft", "energy_above_hull_meV_per_atom": 0, "magnetic_order": "none"}, "run_times": {"this_property": ["The learned potential PET-OMat, first guess at the structure, which DFT may not use (8 atoms): 8 s on 4 vCPUs (Intel Xeon).", "The learned potential PET-OMat, screening and relaxations of candidate slabs, 3 runs (at most 112 atoms): from 33 s (1 face) to 2.3 min (13 faces) on 16 vCPUs (AMD EPYC), summing to 3.5 min.", "r²SCAN relaxation in a fixed cell, 4 runs (cell with vacuum): from 19 s (16 atoms, 63 k-points, 5 steps) to 40 s (32 atoms, 28 k-points, 4 steps) on 16 vCPUs (AMD EPYC), summing to 2.2 min.", "r²SCAN single point, 7 runs: from 14 s (8 atoms, 1,300 k-points) to 48 s (24 atoms, 104 k-points, cell with vacuum) on 16 vCPUs (AMD EPYC), summing to 3.6 min.", "Together these used 2.5 vCPU-hours.", "These runs were for 4 cuts of its faces together."]}}